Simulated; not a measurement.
{"formula": "Ba2Rh5Sn4", "space_group": "Fmmm", "property": "orbital make-up of the electronic states", "method": {"name": "r²SCAN, with Löwdin's projections of the states", "program": "our DFT code", "known_error": "In our tests on 61 crystals, our DFT code and VASP agreed within 0.05 eV on a centre and 1 point on a share nine times in ten, but another choice of orbitals often changes a share by 10 to 60% of itself, and typically moves a centre by 0.1 eV, or by 0.3 for an early metal's d and 0.7 for a metal's p."}, "notes": ["Our DFT code projects the states on free atoms' orbitals, made orthogonal by Löwdin's method, and our own script averages over energy, so counts and shares are approximate.", "A shell's centre is the mean energy of the middle 80% of its filled states, over all its element's atoms, and its marks are the means around their 10% and 90% points. Its count includes its share of the bonds, so a formally empty shell has one too.", "Energies are from the Fermi level, and states are counted down to −12 eV, or −17 for Ba 5p, Sn 5s and Sn 5p. A shell may have gaps between its marks, so its centre is a mean and needn't be a level. Weight in a distant band can pull a mark far out, and the centre too.", "Densities of states are of both spins, and are converged to about 5%, except beside narrow peaks and in dips. Those at the Fermi level are averaged over about 0.1 eV, so beside a steep edge they take in its tail.", "The rest of the states lies in shells that aren't named, such as most elements' outer s, or in no orbital, as between the atoms. Most metals' empty p shells aren't projected on, so their neighbours' counts and shares take in part of that weight.", "The empty d shell of Ba is projected on for the shares, and not for the counts.", "The d shell of Ba is wide enough to take in part of the neighbours' states, so its weight at the Fermi level can be too high.", "These states are calculated without spin–orbit coupling, which would split Ba 5p and Sn 5p."], "values": {"filled_shells": {"Ba 5p": {"electrons_per_atom": 6.0, "centre_eV": -13.63, "lower_mark_eV": -13.8, "upper_mark_eV": -12.9}, "Rh 4d": {"electrons_per_atom": 8.6, "centre_eV": -2.24, "lower_mark_eV": -3.9, "upper_mark_eV": -1.1}, "Sn 5s": {"electrons_per_atom": 1.4, "centre_eV": -7.9, "lower_mark_eV": -9.1, "upper_mark_eV": -4.0}, "Sn 5p": {"electrons_per_atom": 2.7, "centre_eV": -3.17, "lower_mark_eV": -5.6, "upper_mark_eV": -0.9}}, "states_at_the_fermi_level_per_eV_per_atom": 0.51, "mean_states_per_eV_per_atom_in_ranges_from_the_fermi_level": {"−1.5 to 0 eV": 0.81, "−0.3 to 0 eV": 0.35, "0 to 0.3 eV": 0.42, "0 to 1.5 eV": 0.55}, "shares_at_the_fermi_level_percent": {"Rh 4d": 48, "Sn 5p": 28, "Ba 5d": 11, "Sn 5s": 4, "the rest": 9}, "states_at_the_fermi_level_per_eV_per_atom_of_its_element": {"Ba 5d": 0.31, "Rh 4d": 0.53, "Sn 5s": 0.06, "Sn 5p": 0.4}}, "structure": {"cell": {"a": 6.123, "b": 10.71, "c": 15.429}, "sites": [["Ba", "8i", 0, 0, 0.3734], ["Rh", "4a", 0, 0, 0], ["Rh", "8e", 0.25, 0.25, 0], ["Rh", "8f", 0.25, 0.25, 0.25], ["Sn", "16m", 0, 0.1636, 0.1276]], "relaxed_in": "r²SCAN", "starting_structure": "a calculated one from the Alexandria database"}, "ground_state": {"method": "r²SCAN", "program": "our DFT code", "energy_above_hull_meV_per_atom": 22, "magnetic_order": "none"}, "notes_on_the_results": {"notes": ["Within 1.5 eV of the Fermi level the density of states, per eV and atom and averaged over about 0.1 eV, is highest (1.84) at the lower end of that range. Within 1.5 eV of the Fermi level it is lowest (0.22) at −0.30 eV."]}, "run_times": {"this_property": ["Our DFT code, r²SCAN single point with density of states, 2 runs (11 atoms, 7×7×7 k-mesh, 13×13×13 k-mesh for the density of states): 48 to 49 s each on 16 vCPUs (AMD EPYC).", "Of these, the runs added for the analysis of the shells (methods run: r²SCAN) used 13 vCPU-minutes.", "Of these, the runs added for the analysis of the Fermi level (methods run: r²SCAN) used 13 vCPU-minutes.", "A calculation may also rest on runs that weren't added for it."]}}